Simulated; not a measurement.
{"formula": "CsMgH3", "space_group": "R-3m", "property": "Seebeck coefficient against doping and temperature", "of": {"carriers": "electrons"}, "method": {"name": "Boltzmann equation at a constant relaxation time, on HSE06's bands with spin–orbit coupling, as our own script fitted them to its levels and r²SCAN's", "program": "The DFT code and BoltzTraP2 26.3.1", "known_error": "In our only tests with gaps over 1 eV in r²SCAN, on three oxides and TiCoSb, whose gaps reach 2.2 eV, it fell short of all 14 measured coefficients, typically by a third."}, "notes": ["BoltzTraP2 interpolated the bands from 127 k-points that symmetry leaves distinct, and misses further points near the edges by about 1 meV.", "Each mass is that of one parabolic band with as many electrons and the same conductivity or Seebeck coefficient.", "The values without an axis are for grains of all orientations side by side.", "While one sign of carrier conducts, the coefficient depends on how the relaxation time changes with energy, and not on its length. The second set of values has scattering in proportion to the density of states, which in doped crystals missed measurements by more, nearly always falling short, and sometimes had the wrong sign.", "The highest power factor is sought among the dopings of 10¹⁷ to 10²¹ per cm³ that give the coefficient the carriers' own sign, and leave the Fermi level within 0.5 eV of the gap.", "Doping only moves the Fermi level in the static crystal's bands, which is crude at 10²¹ per cm³. Phonon drag and polarons are left out, and whether the crystal can be so doped or so heated isn't calculated.", "The remaining notes are on the crystal's structure and ground state.", "The measured crystal that matches it was made under high pressure, and may be only metastable at normal pressure.", "The gap in r²SCAN is typically 20 to 30% too narrow, by our tests."], "caution": "Some of these results are doubtful; see the notes after them.", "values": {"net_doping_per_cm3": [1e+18, 1e+19, 1e+20, 1e+21], "seebeck_coefficient_microvolt_per_K": {"300 K": [-369, -182, -53, null], "600 K": [-459, -265, -100, null], "900 K": [-512, -316, -138, null]}, "seebeck_coefficient_with_scattering_by_density_of_states_microvolt_per_K": {"300 K": [-321, -141, -32, null], "600 K": [-410, -218, -66, null], "900 K": [-461, -266, -95, null]}, "seebeck_coefficient_by_axis_microvolt_per_K": {"a": {"300 K": [-369, -182, -53, null], "600 K": [-459, -265, -100, null], "900 K": [-512, -316, -138, null]}, "c": {"300 K": [-369, -182, -53, null], "600 K": [-459, -264, -100, null], "900 K": [-512, -316, -138, null]}}, "conductivity_over_relaxation_time_1e18_per_ohm_m_s": {"300 K": [0.073, 0.72, 6.8, null], "600 K": [0.071, 0.7, 6.7, null], "900 K": [0.069, 0.68, 6.5, null]}, "conductivity_over_relaxation_time_by_axis_1e18_per_ohm_m_s": {"a": {"300 K": [0.074, 0.74, 7.0, null], "600 K": [0.072, 0.72, 6.8, null], "900 K": [0.07, 0.7, 6.7, null]}, "c": {"300 K": [0.07, 0.7, 6.5, null], "600 K": [0.068, 0.68, 6.4, null], "900 K": [0.066, 0.66, 6.3, null]}}, "fermi_level_above_the_conduction_band_bottom_eV": {"300 K": [-0.04, 0.03, 0.2, null], "600 K": [-0.15, -0.02, 0.19, null], "900 K": [-0.27, -0.08, 0.16, null]}, "conductivity_mass_in_electron_masses": {"300 K": [0.39, 0.39, 0.41, null], "600 K": [0.4, 0.4, 0.42, null], "900 K": [0.41, 0.41, 0.43, null]}, "seebeck_mass_in_electron_masses": {"300 K": [0.38, 0.38, 0.39, null], "600 K": [0.38, 0.38, 0.39, null], "900 K": [0.39, 0.39, 0.39, null]}, "highest_power_factor_over_relaxation_time_1e10_W_per_m_K2_s": {"300 K": 2.5, "600 K": 7.0, "900 K": 12}, "doping_at_that_power_factor_per_cm3": {"300 K": 2e+19, "600 K": 6e+19, "900 K": 1e+20}, "seebeck_coefficient_at_that_power_factor_microvolt_per_K": {"300 K": -131, "600 K": -135, "900 K": -138}, "gap_of_these_bands_eV": 3.68}, "structure": {"cell": {"a": 6.232, "c": 22.249}, "sites": [["Cs", "3a", 0, 0, 0], ["Cs", "6c", 0, 0, 0.2132], ["Mg", "3b", 0, 0, 0.5], ["Mg", "6c", 0, 0, 0.3791], ["H", "9e", 0.5, 0, 0], ["H", "18h", 0.1362, 0.8638, 0.5591]], "relaxed_in": "r²SCAN", "starting_structure": "a measured one, of the deuterated compound, from the Crystallography Open Database"}, "ground_state": {"method": "r²SCAN", "program": "dft", "energy_above_hull_meV_per_atom": 0, "magnetic_order": "none"}, "notes_on_the_results": {"notes": ["The bands are r²SCAN's, corrected by a fit to HSE06's own levels at 48 k-points. Near the edges the fit misses a point that is left out of it by about 1 meV, on average.", "The bands have a gap of 3.68 eV, against a gap of 3.28 eV in r²SCAN with spin–orbit coupling.", "Within 0.3 eV of their bottom, the conduction bands have minima at the zone-boundary point k = (0, 0, 1.5) (one valley). Here k is in the reciprocal axes of the conventional cell. Valleys with a barrier of under 15 meV between them count as one.", "A null Seebeck coefficient at one doping is where the Fermi level would lie over 0.5 eV beyond the gap, which wasn't calculated."]}, "run_times": {"this_property": ["r²SCAN+SOC single point with band energies, 6 runs (15 atoms, 49 k-points): from 6 s (bands at 16 k-points) to 23 s (bands at 114 k-points) on 16 vCPUs (AMD EPYC), summing to 57 s.", "Gaussian-process model of a hybrid's correction to the bands, 3 runs: 1 s each on 4 vCPUs, summing to 3 s.", "HSE06+SOC single point with band energies, 2 runs (15 atoms, 25 k-points, light settings): 90 s (bands at 19 k-points) and 2.8 min (bands at 24 k-points) on 16 vCPUs (AMD EPYC).", "BoltzTraP2, band interpolation and Boltzmann transport (15 atoms, 5 bands, 127 irreducible k-points): 3 s on 4 vCPUs (Intel Xeon).", "BoltzTraP2, band interpolation and search for valleys (15 atoms, 5 bands, 127 irreducible k-points): 2 s on 4 vCPUs (Intel Xeon).", "Together these used 85 vCPU-minutes."]}}